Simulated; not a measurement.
{"formula": "ScRh3B2", "space_group": "P6/mmm", "property": "optical response and colour of a metal", "method": {"name": "r²SCAN", "program": "dft", "known_error": "In our tests on 21 metals, its reflectance near 633 nm missed the measured one by 4 percentage points in the median, but by 19 to 28 in copper, TiN and AuAl₂, and in an earlier test by 38 in VN."}, "notes": ["The spectrum is that of independent particles, without local fields or spin–orbit coupling. The free electrons' damping isn't calculated, but taken as 0.1 eV. The transitions between bands are smeared by 0.1 eV, and their lifetimes, which would smooth peaks and dips, are left out.", "A reflectance is a flat surface's at normal incidence, and the colour is that of its mirror reflection in daylight. They and ε are means over polarisations. The film is free-standing and has that mean ε, and the sunlight is AM1.5G. The sphere is far smaller than the wavelength, and a value for a range is a mean over photon energy. The dip is the lowest clear local minimum from 390 to 750 nm, and its place is only rough.", "These are the figures of the magnetic order that is given, and can change much with that order. The plasma energy and colour can be far off if the moments are false.", "The lowest plasmon is taken as the first energy at which ε₁ rises through zero with an ε₂ under 2, or under 5 if that zero is sharp. The strongest peak of energy loss can lie far higher. Over 8 eV ε₁ often grazes zero, so the plasmon can be many eV wide, and another zero could have counted. Its energy hasn't been tested against measurement.", "The remaining notes are on the crystal's structure and ground state.", "r²SCAN can give a metal moments that are too large, or that the real one lacks, and can choose the wrong order."], "caution": "The crystal's structure or ground state is in some doubt; see the notes after the results.", "values": {"unscreened_plasma_energy_of_free_electrons_eV": 4.04, "least_unscreened_plasma_energy_over_polarisations_eV": 3.53, "polarisation_of_plasmon_and_onset": "along c", "lowest_plasmon_eV": 17.63, "interband_onset_eV": null, "reflectance_percent": {"450 nm": 42, "550 nm": 45, "633 nm": 51, "650 nm": 52}, "permittivity_at_633_nm": {"ε1": -0.16, "ε2": 18}, "dip_in_reflectance": {"wavelength_nm": 470, "reflectance_percent": 41}, "interband_ε2": {"0.5 eV": 36, "0.75 eV": 37, "1 eV": 23, "1.25 eV": 21, "1.5 eV": 16, "2 eV": 16, "3 eV": 15, "5 eV": 7.0}, "plasmonic_quality_−ε1/ε2_at_633_nm": 0.01, "colour_CIELAB": {"L*": 73, "a*": 4, "b*": 4, "C*": 5}, "sunlight_absorbed_by_an_opaque_piece_percent": 48, "daylight_through_a_10_nm_film_percent": 30, "width_of_hyperbolic_range_eV": 0.0, "absorption_of_a_small_sphere_in_water_um2_per_um3": {"400 to 700 nm": 14, "700 to 1350 nm": 6.3}, "mean_interband_ε2_from_800_to_2500_nm": 26}, "structure": {"cell": {"a": 5.475, "c": 2.9}, "sites": [["Sc", "1a", 0, 0, 0], ["Rh", "3g", 0.5, 0, 0.5], ["B", "2c", "1/3", "2/3", 0]], "relaxed_in": "r²SCAN", "starting_structure": "a calculated one, made by putting other elements into a structure from the Materials Project or the Crystallography Open Database and relaxing it with the learned potential PET-OMat"}, "ground_state": {"method": "r²SCAN", "program": "dft", "energy_above_hull_meV_per_atom": 23, "magnetic_order": "antiferromagnetic", "kind_of_order_is_decided_in_this_method": false}, "notes_on_the_results": {"notes": ["The free electrons' plasma energy is 4.04 eV (3.5 across c and 4.9 along c). The plasmon is given for light polarised along c, where the crystal conducts best. That polarisation's ε₁ first rises through zero at 1.07 eV, but with an ε₂ of 17 that is too damped to count as a plasmon. The lowest zero that is sharp, or has little loss, is the plasmon at 17.63 eV.", "Up to 8 eV, the mean ε₂ of the transitions between bands has a local peak of 25 at 1.8 eV. For light polarised along c, the ε₂ of the transitions between bands is already over 1 at 0.3 eV, the lowest energy that is looked at, so no onset is given. A clear window, in which it stays under 1 just above the plasmon, is looked for only where the plasmon lies under 5 eV.", "At 633 nm, by axis, ε is 3.9 + 14i across c and −8.2 + 25i along c. Depending on the polarisation, it reflects 44% across c and 64% along c, a contrast of 19 points by the unrounded values.", "The absorption of a small sphere of it in water has no strong, clear peak between 0.5 and 5 eV, but rises to 65 μm² per μm³ by 5 eV. The sphere's plasmon needs ε₁ near −3.5 and a small ε₂.", "From 6.81 eV to 7.76 eV, ε₁ is negative for one polarisation and positive for another, and that is the widest of several such stretches. But to count as hyperbolic it has to be larger in size than ε₂ in both, and no such range is 0.05 eV wide. Within that stretch it comes nearest at 7.56 eV, where ε is 0.80 + 6.2i across c and −2.6 + 5.3i along c.", "The remaining notes are on the crystal's structure and ground state.", "The magnetic order is undecided, since the lowest states are too close to rank with confidence."]}, "run_times": {"this_property": ["r²SCAN single point with independent-particle optics (12 atoms, 850 k-points, 158 bands, k·p interpolation between the k-points, spin-polarised): 2.2 min on 16 vCPUs (AMD EPYC)."]}}